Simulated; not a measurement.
{"formula": "BiAsN", "space_group": "Cm", "property": "orbital make-up of the electronic states", "method": {"name": "r²SCAN+rVV10, with Löwdin's projections of the states", "program": "our DFT code", "known_error": "In our tests on 61 crystals, our DFT code and VASP agreed within 0.05 eV on a centre and 1 point on a share nine times in ten, but another choice of orbitals often changes a share by 10 to 60% of itself, and typically moves a centre by 0.1 eV, or by 0.3 for an early metal's d and 0.7 for a metal's p."}, "notes": ["Our DFT code projects the states on free atoms' orbitals, made orthogonal by Löwdin's method, and our own script averages over energy, so counts and shares are approximate.", "A shell's centre is the mean energy of the middle 80% of its filled states, over all its element's atoms, and its marks are the means around their 10% and 90% points. Its count includes its share of the bonds, so a formally empty shell has one too.", "Energies are from the valence-band top, and states are counted down to −12 eV, or −17 for Bi 6s and As 4s. A shell may have gaps between its marks, so its centre is a mean and needn't be a level. Weight in a distant band can pull a mark far out, and the centre too.", "The shares of the highest filled and the lowest empty state are means over any states that are degenerate with them. Those within 0.3 eV can differ, since a flatter band nearby can outweigh that state.", "The rest of the states lies in shells that aren't named, such as most elements' outer s, or in no orbital, as between the atoms.", "These states are calculated without spin–orbit coupling, which would split Bi 6p, and could mix or swap the make-up of the band edges.", "The remaining notes are on the crystal's structure and ground state.", "The ground state's two gaps alone don't show whether spin–orbit coupling has inverted the bands.", "Without spin–orbit coupling, the gap in r²SCAN+rVV10 of a compound of Pb, Bi or Po can be far wider than the real one, as it is in PbTe and Bi₂Te₃."], "caution": "Some of these results are doubtful; see the notes after them.", "structure": {"cell": {"a": 6.876, "b": 3.976, "c": 13.144, "beta": 103.86}, "sites": [["Bi", "2a", 0, 0, 0], ["Bi", "2a", 0.1296, 0, 0.5558], ["As", "2a", 0.2786, 0, 0.8801], ["As", "2a", 0.5181, 0, 0.676], ["N", "2a", 0.4049, 0, 0.3014], ["N", "2a", 0.5116, 0, 0.2515]], "relaxed_in": "r²SCAN+rVV10", "starting_structure": "a calculated one from the Alexandria database"}, "values": {"filled_shells": {"Bi 6s": {"electrons_per_atom": 1.9, "centre_eV": -11.01, "lower_mark_eV": -13.4, "upper_mark_eV": -6.5}, "Bi 6p": {"electrons_per_atom": 2.8, "centre_eV": -2.85, "lower_mark_eV": -6.4, "upper_mark_eV": -1.3}, "As 4s": {"electrons_per_atom": 1.8, "centre_eV": -10.53, "lower_mark_eV": -13.3, "upper_mark_eV": -5.2}, "As 4p": {"electrons_per_atom": 3.2, "centre_eV": -2.83, "lower_mark_eV": -5.5, "upper_mark_eV": -1.3}, "N 2p": {"electrons_per_atom": 3.0, "centre_eV": -8.28, "lower_mark_eV": -10.1, "upper_mark_eV": -7.0}}, "shares_within_0.3_eV_of_the_valence_band_top_percent": {"Bi 6p": 44, "As 4p": 37, "As 4s": 13, "Bi 6s": 2, "N 2p": 1, "the rest": 3}, "shares_within_0.3_eV_of_the_conduction_band_bottom_percent": {"Bi 6p": 51, "As 4p": 30, "As 4s": 7, "N 2p": 4, "Bi 6s": 3, "the rest": 5}, "shares_of_the_highest_filled_state_percent": {"Bi 6p": 45, "As 4p": 37, "As 4s": 13, "Bi 6s": 2, "N 2p": 1, "the rest": 3}, "shares_of_the_lowest_empty_state_percent": {"Bi 6p": 55, "As 4p": 29, "As 4s": 7, "Bi 6s": 3, "N 2p": 2, "the rest": 4}}, "ground_state": {"method": "r²SCAN+rVV10", "program": "our DFT code", "energy_above_hull_meV_per_atom": 101, "magnetic_order": "none"}, "notes_on_the_results": {"notes": ["What a shell has below the lowest energy that is counted, as in the 2s bands of N, O and F, is left out, so its count can be short. That limit may run through a band here, so the marks and centres of N 2p may depend on it.", "The remaining notes are on the crystal's structure and ground state.", "The crystal's relaxation moved far from the starting structure."]}, "run_times": {"this_property": ["Our DFT code, r²SCAN+rVV10 single point with density of states (6 atoms, 9×9×9 k-mesh, 16×16×16 k-mesh for the density of states): 58 s on 16 vCPUs (AMD EPYC)."]}}